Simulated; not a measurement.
{"series": "Ions by the loss of Cl from RhCl(PF3)ₙ, in the gas", "what_changes": "the number of PF3 ligands, n", "about": "These values are gathered from the members' own records, and the series may have further members that aren't given here. A pair of members is compared in the methods that have both. The methods disagree on it if two put it in opposite orders, each by more than any stated margin, and it's otherwise too close to tell if one is within that margin. Signs are counted likewise. A percentage is null where the mean size is within the margin. Agreement between methods doesn't show that they're right.", "quantities": [{"quantity": "the threshold at 0 K of dissociative attachment, with the electron on what is lost, in eV", "methods_and_checks": ["A threshold is the least energy that an electron has to bring for the parts at rest, with no barrier or resonance calculated, and a negative one means that the step gives out energy. Single points in PySCF, in a triple-zeta basis with diffuse functions (quadruple zeta for CCSD(T)), on ωB97X-D3(BJ) structures, with a shared spin–orbit shift and, unless the value is vertical, zero-point energy. A member may never have been made. Each ion has the lowest form that any start reached. Other isomers weren't searched for, and may lie lower. Thresholds of attachment aren't checked against measurements."], "members": [{"member": "e⁻ + RhCl → Rh + Cl⁻", "note": "The doublet of Rh lies too close to its quartet to be sure of its spin. One determinant may give only part of the spin–orbit lowering of the free Rh, so thresholds that produce it may be too high.", "ωB97M-V": 0.14, "PBE0-D3(BJ)": -0.01, "r²SCAN-D4": 0.0, "B2GP-PLYP-D3(BJ)": -0.04, "CCSD(T)": -0.06}, {"member": "e⁻ + RhCl(PF3) → Rh(PF3) + Cl⁻", "note": "The singlet of RhCl(PF3) lies too close to its triplet to be sure of its spin.", "ωB97M-V": -0.49, "PBE0-D3(BJ)": -0.27, "r²SCAN-D4": -0.18, "B2GP-PLYP-D3(BJ)": -0.5, "CCSD(T)": -0.39}, {"member": "e⁻ + RhCl(PF3)2 → Rh(PF3)2 + Cl⁻", "ωB97M-V": 0.06, "PBE0-D3(BJ)": 0.13, "r²SCAN-D4": 0.26, "B2GP-PLYP-D3(BJ)": 0.19}], "agreement": {"margin": 0.05, "all methods": {"on_each_member's_sign": {"agree": 2, "disagree": 1}, "on_each_pair's_order": {"agree": 2, "disagree": 1}}, "PBE0-D3(BJ) against ωB97M-V": {"on_each_member's_sign": {"agree": 2, "disagree": 0, "too_close_to_tell": 1}, "on_each_pair's_order": {"agree": 2, "disagree": 1}, "mean_difference": 0.0467, "mean_absolute_difference_as_percent_of_the_mean_size": 63.8, "mean_absolute_difference_in_changes_between_members_as_percent_of_their_mean_size": 58.7}, "r²SCAN-D4 against ωB97M-V": {"on_each_member's_sign": {"agree": 2, "disagree": 0, "too_close_to_tell": 1}, "on_each_pair's_order": {"agree": 2, "disagree": 1}, "mean_difference": 0.123, "mean_absolute_difference_as_percent_of_the_mean_size": 94.2, "mean_absolute_difference_in_changes_between_members_as_percent_of_their_mean_size": 71.4}, "B2GP-PLYP-D3(BJ) against ωB97M-V": {"on_each_member's_sign": {"agree": 2, "disagree": 0, "too_close_to_tell": 1}, "on_each_pair's_order": {"agree": 2, "disagree": 1}, "mean_difference": -0.02, "mean_absolute_difference_as_percent_of_the_mean_size": 46.4, "mean_absolute_difference_in_changes_between_members_as_percent_of_their_mean_size": 49.2}, "CCSD(T) against ωB97M-V": {"on_each_member's_sign": {"agree": 1, "disagree": 1}, "on_each_pair's_order": {"agree": 1, "disagree": 0}, "mean_difference": -0.05, "mean_absolute_difference_as_percent_of_the_mean_size": 47.6, "mean_absolute_difference_in_changes_between_members_as_percent_of_their_mean_size": 47.6}}}, {"quantity": "the threshold at 0 K of dissociative ionisation, in eV", "methods_and_checks": ["A threshold is the least energy that an electron has to bring for the parts at rest, with no barrier or resonance calculated, and a negative one means that the step gives out energy. Single points in PySCF, in a triple-zeta basis with diffuse functions (quadruple zeta for CCSD(T)), on ωB97X-D3(BJ) structures, with a shared spin–orbit shift and, unless the value is vertical, zero-point energy. A member may never have been made. Each ion has the lowest form that any start reached. Other isomers weren't searched for, and may lie lower. The check that follows covers only the members that are marked as within it. On 16 measured thresholds of dissociative ionisation (of halomethanes, three hydrides and three carbonyls), ωB97M-V is off by a mean of 0.25 eV (2.1%), which passes the limit of 3% that was set beforehand, as do its trends."], "members": [{"member": "e⁻ + RhCl → Rh⁺ + Cl + 2 e⁻", "note": "One determinant may give only part of the spin–orbit lowering of the free Rh⁺, so thresholds that produce it may be too high.", "ωB97M-V": 10.84, "PBE0-D3(BJ)": 11.04, "r²SCAN-D4": 11.28, "B2GP-PLYP-D3(BJ)": 10.87, "CCSD(T)": 10.9}, {"member": "e⁻ + RhCl(PF3) → Rh(PF3)⁺ + Cl + 2 e⁻", "note": "The singlet of RhCl(PF3) lies too close to its triplet to be sure of its spin.", "ωB97M-V": 10.86, "PBE0-D3(BJ)": 10.97, "r²SCAN-D4": 11.16, "B2GP-PLYP-D3(BJ)": 10.95, "CCSD(T)": 10.98}, {"member": "e⁻ + RhCl(PF3)2 → Rh(PF3)2⁺ + Cl + 2 e⁻", "ωB97M-V": 11.14, "PBE0-D3(BJ)": 11.17, "r²SCAN-D4": 11.33, "B2GP-PLYP-D3(BJ)": 11.26}], "agreement": {"margin": 0.05, "all methods": {"on_each_member's_sign": {"agree": 3, "disagree": 0}, "on_each_pair's_order": {"agree": 1, "disagree": 1, "too_close_to_tell": 1}}, "PBE0-D3(BJ) against ωB97M-V": {"on_each_member's_sign": {"agree": 3, "disagree": 0}, "on_each_pair's_order": {"agree": 2, "disagree": 0, "too_close_to_tell": 1}, "mean_difference": 0.113, "mean_absolute_difference_as_percent_of_the_mean_size": 1.0, "mean_absolute_difference_in_changes_between_members_as_percent_of_their_mean_size": 56.7}, "r²SCAN-D4 against ωB97M-V": {"on_each_member's_sign": {"agree": 3, "disagree": 0}, "on_each_pair's_order": {"agree": 1, "disagree": 0, "too_close_to_tell": 2}, "mean_difference": 0.31, "mean_absolute_difference_as_percent_of_the_mean_size": 2.8, "mean_absolute_difference_in_changes_between_members_as_percent_of_their_mean_size": 83.3}, "B2GP-PLYP-D3(BJ) against ωB97M-V": {"on_each_member's_sign": {"agree": 3, "disagree": 0}, "on_each_pair's_order": {"agree": 2, "disagree": 0, "too_close_to_tell": 1}, "mean_difference": 0.08, "mean_absolute_difference_as_percent_of_the_mean_size": 0.7, "mean_absolute_difference_in_changes_between_members_as_percent_of_their_mean_size": 30.0}, "CCSD(T) against ωB97M-V": {"on_each_member's_sign": {"agree": 2, "disagree": 0}, "on_each_pair's_order": {"agree": 0, "disagree": 0, "too_close_to_tell": 1}, "mean_difference": 0.09, "mean_absolute_difference_as_percent_of_the_mean_size": 0.8, "mean_absolute_difference_in_changes_between_members_as_percent_of_their_mean_size": null}}}, {"quantity": "the threshold at 0 K of dissociative attachment, with the electron on what remains, in eV", "methods_and_checks": ["A threshold is the least energy that an electron has to bring for the parts at rest, with no barrier or resonance calculated, and a negative one means that the step gives out energy. Single points in PySCF, in a triple-zeta basis with diffuse functions (quadruple zeta for CCSD(T)), on ωB97X-D3(BJ) structures, with a shared spin–orbit shift and, unless the value is vertical, zero-point energy. A member may never have been made. Each ion has the lowest form that any start reached. Other isomers weren't searched for, and may lie lower. Thresholds of attachment aren't checked against measurements."], "members": [{"member": "e⁻ + RhCl → Rh⁻ + Cl", "note": "ωB97M-V is 0.40 eV from CCSD(T) for this value, so the main value is unsure. One determinant may give only part of the spin–orbit lowering of the free Rh⁻, so thresholds that produce it may be too high.", "ωB97M-V": 2.73, "PBE0-D3(BJ)": 2.6, "r²SCAN-D4": 2.56, "B2GP-PLYP-D3(BJ)": 2.5, "CCSD(T)": 2.33}, {"member": "e⁻ + RhCl(PF3) → Rh(PF3)⁻ + Cl", "note": "ωB97M-V is 0.41 eV from CCSD(T) for this value, so the main value is unsure. The singlet of RhCl(PF3) lies too close to its triplet to be sure of its spin.", "ωB97M-V": 1.98, "PBE0-D3(BJ)": 1.97, "r²SCAN-D4": 1.91, "B2GP-PLYP-D3(BJ)": 1.31, "CCSD(T)": 1.58}, {"member": "e⁻ + RhCl(PF3)2 → Rh(PF3)2⁻ + Cl", "ωB97M-V": 1.22, "PBE0-D3(BJ)": 1.22, "r²SCAN-D4": 1.3, "B2GP-PLYP-D3(BJ)": 0.85}], "agreement": {"margin": 0.05, "all methods": {"on_each_member's_sign": {"agree": 3, "disagree": 0}, "on_each_pair's_order": {"agree": 3, "disagree": 0}}, "PBE0-D3(BJ) against ωB97M-V": {"on_each_member's_sign": {"agree": 3, "disagree": 0}, "on_each_pair's_order": {"agree": 3, "disagree": 0}, "mean_difference": -0.0467, "mean_absolute_difference_as_percent_of_the_mean_size": 2.4, "mean_absolute_difference_in_changes_between_members_as_percent_of_their_mean_size": 8.6}, "r²SCAN-D4 against ωB97M-V": {"on_each_member's_sign": {"agree": 3, "disagree": 0}, "on_each_pair's_order": {"agree": 3, "disagree": 0}, "mean_difference": -0.0533, "mean_absolute_difference_as_percent_of_the_mean_size": 5.4, "mean_absolute_difference_in_changes_between_members_as_percent_of_their_mean_size": 16.6}, "B2GP-PLYP-D3(BJ) against ωB97M-V": {"on_each_member's_sign": {"agree": 3, "disagree": 0}, "on_each_pair's_order": {"agree": 3, "disagree": 0}, "mean_difference": -0.423, "mean_absolute_difference_as_percent_of_the_mean_size": 21.4, "mean_absolute_difference_in_changes_between_members_as_percent_of_their_mean_size": 29.1}, "CCSD(T) against ωB97M-V": {"on_each_member's_sign": {"agree": 2, "disagree": 0}, "on_each_pair's_order": {"agree": 1, "disagree": 0}, "mean_difference": -0.4, "mean_absolute_difference_as_percent_of_the_mean_size": 17.0, "mean_absolute_difference_in_changes_between_members_as_percent_of_their_mean_size": 0.0}}}]}